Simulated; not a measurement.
{"formula": "TbMn2Si2", "space_group": "I4/mmm", "property": "orbital make-up of the electronic states", "method": {"name": "r²SCAN, with Löwdin's projections of the states", "program": "our DFT code", "known_error": "In our tests on 61 crystals, our DFT code and VASP agreed within 0.05 eV on a centre and 1 point on a share nine times in ten, but another choice of orbitals often changes a share by 10 to 60% of itself, and typically moves a centre by 0.1 eV, or by 0.3 for an early metal's d and 0.7 for a metal's p."}, "notes": ["Our DFT code projects the states on free atoms' orbitals, made orthogonal by Löwdin's method, and our own script averages over energy, so counts and shares are approximate.", "A shell's centre is the mean energy of the middle 80% of its filled states, over all its element's atoms, and its marks are the means around their 10% and 90% points. Its count includes its share of the bonds, so a formally empty shell has one too.", "Energies are from the Fermi level, and states are counted down to −12 eV, or −17 for Tb 5d and Si 3p. A shell may have gaps between its marks, so its centre is a mean and needn't be a level. Weight in a distant band can pull a mark far out, and the centre too.", "Densities of states are of both spins, and are converged to about 5%, except beside narrow peaks and in dips. Those at the Fermi level are averaged over about 0.1 eV, so beside a steep edge they take in its tail.", "The rest of the states lies in shells that aren't named, such as most elements' outer s, or in no orbital, as between the atoms. Most metals' empty p shells aren't projected on, so their neighbours' counts and shares take in part of that weight.", "The d shell of Tb is wide enough to take in part of the neighbours' states, so its weight in the filled states and at the Fermi level can be too high.", "The remaining notes are on the crystal's structure and ground state.", "Tb is calculated as trivalent, with its 4f electrons held in the core, so their moment and levels are left out. Its PAW file is pslibrary's, regenerated with an added f projector that was set by agreement with VASP.", "r²SCAN can give a metal moments that are too large, or that the real one lacks, and can choose the wrong order.", "r²SCAN's large moments on Mn made several metals' volumes over 5% too large in our tests."], "caution": "The crystal's structure or ground state is in some doubt; see the notes after the results.", "values": {"filled_shells": {"Tb 5d": {"electrons_per_atom": 2.4, "centre_eV": -2.64, "lower_mark_eV": -7.7, "upper_mark_eV": -0.3}, "Mn 3d": {"electrons_per_atom": 5.7, "centre_eV": -2.65, "lower_mark_eV": -4.3, "upper_mark_eV": -0.7}, "Si 3p": {"electrons_per_atom": 3.2, "centre_eV": -3.27, "lower_mark_eV": -6.0, "upper_mark_eV": -1.1}}, "states_at_the_fermi_level_per_eV_per_atom": 0.62, "mean_states_per_eV_per_atom_in_ranges_from_the_fermi_level": {"−1.5 to 0 eV": 0.6, "−0.3 to 0 eV": 0.66, "0 to 0.3 eV": 0.59, "0 to 1.5 eV": 0.57}, "shares_at_the_fermi_level_percent": {"Mn 3d": 62, "Tb 5d": 17, "Si 3p": 11, "the rest": 10}, "states_at_the_fermi_level_per_eV_per_atom_of_its_element": {"Tb 5d": 0.51, "Mn 3d": 0.96, "Si 3p": 0.17}}, "structure": {"cell": {"a": 3.967, "c": 10.567}, "sites": [["Tb", "2a", 0, 0, 0], ["Mn", "4d", 0, 0.5, 0.25], ["Si", "4e", 0, 0, 0.3862]], "relaxed_in": "r²SCAN", "starting_structure": "a calculated one from the Materials Project"}, "ground_state": {"method": "r²SCAN", "program": "our DFT code", "energy_above_hull_meV_per_atom": 0, "magnetic_order_without_4f_moments": "antiferromagnetic"}, "notes_on_the_results": {"notes": ["Within 1.5 eV of the Fermi level the density of states, per eV and atom and averaged over about 0.1 eV, is highest (0.89) at the upper end of that range. Within 1.5 eV of the Fermi level it is lowest (0.20) at +0.40 eV.", "The remaining notes are on the crystal's structure and ground state.", "In its magnetic order, a distortion strains the crystal by up to 0.4% and shifts atoms by up to 0.01 Å, which is averaged out in the structure that is given."]}, "run_times": {"this_property": ["Our DFT code, r²SCAN single point with density of states (10 atoms, 500 k-points, 2,916-point k-mesh for the density of states, spin-polarised): 65 s on 16 vCPUs (AMD EPYC)."]}}